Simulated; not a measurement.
{"formula": "Y6TeSe2S3", "space_group": "C2/m", "property": "electric field gradients and quadrupole couplings", "method": {"name": "r²SCAN", "program": "dft", "known_error": "In our tests on 74 crystals, 83 quadrupole couplings of various elements lay typically 10% from the measured ones, and within 25% four times in five, though small ones can be far off."}, "notes": ["The gradients are for atoms at rest. Vzz is the tensor's principal value of largest size. A coupling is the size of eQVzz/h, for the isotope's tabulated quadrupole moment Q (Stone, IAEA, INDC(NDS)-0833, 2021). A site's number counts its element's sites in the structure's order.", "Spin–orbit coupling is left out, which can move the gradients at and beside Te. In our tests it moved some heavy elements' by next to nothing, and Bi's in Bi₂Se₃ by over half."], "caution": "Some of these results are doubtful; see the notes after them.", "structure": {"cell": {"a": 17.717, "b": 4.014, "c": 8.166, "beta": 104.39}, "sites": [["Y", "4i", 0.1605, 0, 0.5974], ["Y", "4i", 0.1779, 0, 0.0687], ["Y", "4i", 0.4944, 0, 0.2795], ["Te", "2a", 0, 0, 0], ["Se", "4i", 0.3322, 0, 0.6665], ["S", "2c", 0, 0, 0.5], ["S", "4i", 0.3354, 0, 0.17]], "relaxed_in": "r²SCAN", "starting_structure": "a calculated one from the Alexandria database"}, "values": {"sites": {"Y1": {"Vzz_1e21_V_per_m2": 0.42, "asymmetry": 0.14}, "Y2": {"Vzz_1e21_V_per_m2": -1.73, "asymmetry": 0.27}, "Y3": {"Vzz_1e21_V_per_m2": 1.9, "asymmetry": 0.1}, "Te": {"Vzz_1e21_V_per_m2": 3.97, "asymmetry": 0.81}, "Se": {"Vzz_1e21_V_per_m2": 3.04, "asymmetry": 0.35}, "S1": {"Vzz_1e21_V_per_m2": 1.18, "asymmetry": 0.32, "Vzz_axis": "towards a neighbouring Y", "isotope": "33S", "quadrupole_coupling_size_MHz": 1.97, "highest_NQR_line_MHz": 1.0}, "S2": {"Vzz_1e21_V_per_m2": -0.88, "asymmetry": 0.06, "Vzz_axis": "at 31° to its shortest bond (to Y)", "isotope": "33S", "quadrupole_coupling_size_MHz": 1.48, "highest_NQR_line_MHz": 0.738}}}, "ground_state": {"method": "r²SCAN", "program": "dft", "energy_above_hull_meV_per_atom": 26, "magnetic_order": "none"}, "notes_on_the_results": {"notes": ["By Löwdin's projections, S1's p orbital along the axis of Vzz holds 1.55 electrons, and the two across it 1.55 each on average; S2's p orbital along the axis of Vzz holds 1.57 electrons, and the two across it 1.55 each on average. These counts move charge from anions to cations, so they compare only between sites with like neighbours, and to about 0.03 electron. In our tests an imbalance of under 0.2 electron followed the gradient poorly.", "At Y1, Y2, Y3, Te and Se, a coarser mesh of k-points may change the gradient by up to a quarter, or by 0.04 × 10²¹ V/m² where it is small.", "Where the asymmetry is near 1, Vzz's sign and axis say little."]}, "run_times": {"this_property": ["r²SCAN single point with electric field gradients, 2 runs (12 atoms): 11 s (288 k-points) and 23 s (756 k-points) on 16 vCPUs (AMD EPYC).", "r²SCAN single point (12 atoms, 288 k-points): 18 s on 16 vCPUs (AMD EPYC).", "Together these used 14 vCPU-minutes."]}}